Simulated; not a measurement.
{"formula": "C32H28MnO10", "space_group": "P-1", "property": "relaxed structure and formation energy", "method": {"name": "r²SCAN+rVV10", "program": "dft", "known_error": "On molecular and organic crystals with hydrogen in our tests, none with a Hubbard U, it put 14 formation energies 0.1 eV per atom below their measured enthalpies, and made volumes 5% too small, on average. Its competing phases and elements may have used one too. Put on one zero, their energies agreed within 0.13 meV per atom in nine of ten, but about one magnetic run in fifty ended in another state."}, "notes": ["The hull is built from a list of measured and predicted phases of these elements, in the same method. Most of those were relaxed by a learned potential and then loosely by DFT, which in a few left the potential's cell as it was.", "In our tests the cohesive energies of 22 transition metals missed by 0.4 eV per atom on average, and a compound carries its elements' errors in proportion.", "The formation energy leaves out zero-point energy, which matters with so much hydrogen.", "An organic compound can lie far above the hull and still keep, since its bonds change only over high barriers.", "The groups are judged by their atoms' distances, and leave out bonds to metals.", "A label such as H1 counts that element's sites, in the structure's order.", "The formation energy is relative to antiferromagnetic δ-Mn (lower in r²SCAN+rVV10 than its usual form), H₂ molecules, graphite and O₂ molecules.", "Our list of phases has no other structure of this formula, so none was compared.", "Its gap is called direct or indirect in the zone of the magnetic cell, which is twice as large as the crystal's primitive cell and folds its bands.", "Without a U, the gap in r²SCAN+rVV10 of a compound with moments on an open d shell can be several times too narrow.", "r²SCAN+rVV10 can choose the wrong magnetic order, or give one to a crystal that really has none."], "structure": {"cell": {"a": 4.534, "b": 11.43, "c": 13.366, "alpha": 90.19, "beta": 96.56, "gamma": 99.38}, "sites": [["Mn", "1a", 0, 0, 0], ["H", "2i", -0.033, 0.558, 0.9075], ["H", "2i", 0.0053, 0.0622, 0.7347], ["H", "2i", 0.1532, 0.7985, 0.3962], ["H", "2i", 0.1092, 0.6933, 0.9788], ["H", "2i", 0.1763, 0.5187, 0.7628], ["H", "2i", 0.2472, 0.1781, 0.1318], ["H", "2i", 0.2343, 0.6802, 0.1576], ["H", "2i", 0.2978, 0.2376, 0.494], ["H", "2i", 0.3461, 0.6317, 0.9031], ["H", "2i", 0.2831, 0.0514, 0.4224], ["H", "2i", 0.381, 0.8453, 0.5898], ["H", "2i", 0.3979, 0.5386, 0.284], ["H", "2i", 0.4898, 0.109, 0.0937], ["H", "2i", 0.4923, 0.9679, 0.6763], ["C", "2i", 0.0101, 0.325, 0.2654], ["C", "2i", 0.0459, 0.5347, 0.6032], ["C", "2i", 0.0492, 0.2274, 0.6559], ["C", "2i", 0.0829, 0.5735, 0.706], ["C", "2i", 0.0796, 0.3914, 0.4713], ["C", "2i", 0.1161, 0.4247, 0.5741], ["C", "2i", 0.115, 0.6441, 0.9095], ["C", "2i", 0.1356, 0.1495, 0.7285], ["C", "2i", 0.1556, 0.2561, 0.3387], ["C", "2i", 0.1845, 0.2883, 0.4383], ["C", "2i", 0.2148, 0.3416, 0.6506], ["C", "2i", 0.3931, 0.1827, 0.7966], ["C", "2i", 0.4272, 0.0969, 0.3691], ["C", "2i", 0.4394, 0.7044, 0.2086], ["C", "2i", 0.47, 0.3742, 0.7201], ["C", "2i", 0.4907, 0.0966, 0.8716], ["O", "2i", -0.0111, 0.2837, 0.1694], ["O", "2i", 0.2461, 0.8811, 0.0838], ["O", "2i", 0.2604, 0.1631, 0.3002], ["O", "2i", 0.3163, 0.1487, 0.0719], ["O", "2i", 0.3027, 0.0032, 0.8844]], "relaxed_in": "r²SCAN+rVV10", "before_relaxation": {"source": "a measured one from the Crystallography Open Database", "space_group": "P-1", "cell": {"a": 4.647, "b": 11.672, "c": 13.456, "alpha": 90.04, "beta": 97.87, "gamma": 97.97}, "sites": [["Mn", "1a", 0, 0, 0], ["H", "2i", 0.0018, 0.5627, 0.9092], ["H", "2i", 0.0208, 0.083, 0.7314], ["H", "2i", 0.1184, 0.7892, 0.3897], ["H", "2i", 0.1233, 0.6765, 0.972], ["H", "2i", 0.1538, 0.5209, 0.755], ["H", "2i", 0.23, 0.1714, 0.1286], ["H", "2i", 0.2768, 0.6893, 0.1649], ["H", "2i", 0.286, 0.2485, 0.4847], ["H", "2i", 0.314, 0.6281, 0.8986], ["H", "2i", 0.3155, 0.069, 0.4121], ["H", "2i", 0.4011, 0.8429, 0.5948], ["H", "2i", 0.4234, 0.5594, 0.2828], ["H", "2i", 0.4676, 0.1224, 0.1011], ["H", "2i", 0.4849, 0.9488, 0.67], ["C", "2i", 0.0283, 0.3366, 0.2656], ["C", "2i", 0.0354, 0.5302, 0.6028], ["C", "2i", 0.0499, 0.2318, 0.656], ["C", "2i", 0.0661, 0.5662, 0.7061], ["C", "2i", 0.0874, 0.3953, 0.4709], ["C", "2i", 0.1149, 0.4248, 0.5734], ["C", "2i", 0.118, 0.6373, 0.9088], ["C", "2i", 0.1346, 0.1547, 0.7282], ["C", "2i", 0.1705, 0.2668, 0.3392], ["C", "2i", 0.1959, 0.2951, 0.4376], ["C", "2i", 0.2137, 0.3411, 0.6505], ["C", "2i", 0.3875, 0.183, 0.7961], ["C", "2i", 0.4392, 0.1077, 0.3672], ["C", "2i", 0.4478, 0.7094, 0.2096], ["C", "2i", 0.4646, 0.3684, 0.7192], ["C", "2i", 0.4847, 0.0971, 0.8724], ["O", "2i", 0.0077, 0.2964, 0.1699], ["O", "2i", 0.2567, 0.8832, 0.084], ["O", "2i", 0.2738, 0.1751, 0.2999], ["O", "2i", 0.3003, 0.1444, 0.0756], ["O", "2i", 0.3023, 0.0085, 0.8852]]}}, "values": {"formation_energy_eV_per_atom": -0.316, "energy_above_hull_meV_per_atom": 194, "cohesive_energy_eV_per_atom": 5.16, "band_gap_eV": 1.46, "gap_is_direct": true, "least_direct_gap_eV": 1.46, "density_g_per_cm3": 1.54, "volume_Å3_per_atom": 9.56, "magnetic_order": "antiferromagnetic", "kind_of_order_is_decided_in_this_method": true, "net_moment_μB_per_formula_unit": 0.0, "covalent_groups_of_non_metals_per_formula_unit": {"C32H24O8": 1, "H2O": 2}, "dimensions_of_bonding": 2, "is_polar": false, "nearest_neighbours_Å": {"H–O": 0.97, "H–C": 1.08, "C–O": 1.26, "C–C": 1.36, "Mn–O": 2.14}, "neighbours": {"Mn": "6 O (2 at 2.14 and 4 at 2.18 Å) [MnO₆ octahedron, angles 87 to 93°]", "H1, H2, H3, H4, H5, H7, H8, H9, H10, H11, H12 and H14": "1 C at 1.08 to 1.10 Å", "H6": "1 O at 0.97 Å, facing 1 O at 1.92 Å (O–H···O 140°)", "H13": "1 O at 0.99 Å, facing 1 O at 1.72 Å (O–H···O 159°)", "C1 and C9": "1 O at 1.35 to 1.36 Å and 2 C at 1.36 to 1.43 Å", "C2, C5, C6, C11 and C12": "3 C at 1.39 to 1.49 Å", "C3, C4, C8, C10, C14 and C15": "1 H at 1.08 to 1.09 Å and 2 C at 1.36 to 1.43 Å (C–C–C 120 to 122°)", "C7 and C13": "3 H at 1.09 to 1.10 Å and 1 O at 1.42 to 1.43 Å", "C16": "2 O at 1.26 and 1.28 Å (124° apart) and 1 C at 1.49 Å", "O1 and O3": "2 C at 1.35 to 1.43 Å (117 to 118° apart)", "O2 and O5": "1 C at 1.26 to 1.28 Å and 1 Mn at 2.14 to 2.18 Å (C–O–Mn 121 to 128°)", "O4": "2 H at 0.97 and 0.99 Å (108° apart) and 1 Mn at 2.18 Å"}, "lowest_mixture_of_other_formulas": [{"formula": "C", "share_of_atoms": 0.412}, {"formula": "H2O", "space_group": "R-3", "share_of_atoms": 0.338, "formation_energy_eV_per_atom": -1.067, "structure_is_from": "the Materials Project"}, {"formula": "CH4", "space_group": "I-43m", "share_of_atoms": 0.194, "formation_energy_eV_per_atom": -0.258, "structure_is_from": "the Materials Project"}, {"formula": "MnO(OH)", "space_group": "P2_1/c", "share_of_atoms": 0.056, "formation_energy_eV_per_atom": -1.754, "structure_is_from": "the Materials Project"}], "energy_above_that_mixture_meV_per_atom": 194}, "measured": ["Measured at an unlisted temperature: a = 4.647 Å, b = 11.672 Å, c = 13.456 Å, α = 90.04°, β = 97.87° and γ = 97.97° (Zhang et al., Crystal Growth & Design, 2012; COD 4507116). The relaxed volume is 5.2% smaller. In the measured cell, the relaxed fractional coordinates put every atom but H within 0.17 Å of its measured place, and every H within 0.29 Å. A measured place of H is often rough, above all where it was found with X-rays, which hardly see H and put it too near the atom that it is bonded to."], "notes_on_the_results": {"notes": ["DFT reaches this structure both by itself and after a learned potential has taken the relaxation's first steps. No distortion of lower symmetry was looked for, except any that an order of spins or orbitals brings, so the crystal may be unstable against one.", "Its volume ends 5% smaller than in the measured structure from which it began. The calculation leaves out thermal and zero-point expansion.", "The strongest bonds, judged by their lengths, form layers, and the shortest contact between those is H–O at 1.92 Å. Between atoms other than H it is O–O at 2.73 Å."]}, "run_times": {"relaxation_and_ground_state": ["The learned potential PET-OMat, first guess at the structure, which DFT may not use (71 atoms): 30 s on 4 vCPUs (AMD EPYC).", "r²SCAN+rVV10 single point, 13 runs (spin-polarised): from 11 s (71 atoms, 12 k-points, light settings) to 23 s (71 atoms, 16 k-points) on 16 vCPUs (AMD EPYC), summing to 3.8 min.", "r²SCAN+rVV10 relaxation, 6 runs (spin-polarised): from 16 s (71 atoms, 16 k-points, 2 steps) to 2.0 min (142 atoms, 32 k-points, 5 steps) on 16 vCPUs (AMD EPYC), summing to 6.6 min.", "r²SCAN+rVV10 single point with band energies, 2 runs (142 atoms, 32 k-points, spin-polarised): 2.9 min (bands at 48 k-points) and 3.6 min (bands at 55 k-points) on 16 vCPUs (AMD EPYC).", "Together these used 4.5 vCPU-hours."]}}